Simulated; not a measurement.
{"formula": "Yb2Sn2O7", "space_group": "Fd-3m", "property": "electronic permittivity and Born charges", "method": {"name": "HSE06 perturbation theory, with the ions held, on the structure from r²SCAN, in its magnetic order", "program": "dft", "known_error": "In our tests of HSE06 on 15 magnetic insulators, beside four in which it gave no value or didn't finish, the electronic permittivity was typically 6% from the measured one, and no crystal's mean error was much over 10%, except in two compounds of Eu, whose values were 20 and 51% too high."}, "notes": ["The indices and the reflectance, at normal incidence, hold well below the gap and above the vibrations, and the polarisability is by Clausius and Mossotti's relation.", "Tensors have x along a and y in the plane of a and b, and a Born tensor is that of the atom at its site's listed position, with a row for each direction of the field. An element's sites are numbered in the structure's order.", "The structure's stability wasn't tested in HSE06.", "The values leave out spin–orbit coupling.", "The remaining notes are on the crystal's structure and ground state.", "r²SCAN binds trivalent Yb too weakly, by about 0.6 eV for each Yb atom beyond its usual error, and divalent YbCl₂ by 0.4, in our tests against measurement. It also puts Yb's filled 4f levels too high, which narrows the gap of a compound of divalent Yb or closes it.", "Beside the open 4f shell of trivalent Ce, Eu or Yb, the gap in r²SCAN usually opens at the 4f levels, and was 4 to 8 times too narrow in our tests on five oxides.", "With spin–orbit coupling a gap in r²SCAN is usually too narrow, so it needn't be nearer the real one than the gap without.", "r²SCAN can choose the wrong magnetic order, or give one to a crystal that really has none."], "caution": "Some of these results are doubtful; see the notes after them.", "structure": {"origin_choice": 2, "cell": {"a": 10.319}, "sites": [["Yb", "16c", 0, 0, 0], ["Sn", "16d", 0.5, 0.5, 0.5], ["O", "8a", 0.125, 0.125, 0.125], ["O", "48f", 0.4104, 0.125, 0.125]], "relaxed_in": "r²SCAN", "starting_structure": "a calculated one from the Materials Project"}, "values": {"electronic_permittivity": 3.88, "refractive_index": 1.97, "principal_refractive_indices": [1.971, 1.971, 1.971], "birefringence": 0.0, "reflectance_below_the_gap": 0.107, "electronic_polarisability_Å3_per_formula_unit": 16.1, "electronic_permittivity_tensor": [[3.88, 0, 0], [0, 3.88, 0], [0, 0, 3.88]], "born_charges_e": [{"site": "Yb", "mean": 3.8, "tensor": [[3.8, 0.03, 0.03], [0.03, 3.8, 0.03], [0.03, 0.03, 3.8]]}, {"site": "Sn", "mean": 4.14, "tensor": [[4.14, -0.23, -0.23], [-0.23, 4.14, -0.23], [-0.23, -0.23, 4.14]]}, {"site": "O1", "mean": -2.52}, {"site": "O2", "mean": -2.23, "tensor": [[-2.15, 0, 0], [0, -2.27, -0.3], [0, -0.3, -2.27]]}]}, "ground_state": {"method": "r²SCAN", "program": "dft", "energy_above_hull_meV_per_atom": 0, "magnetic_order": "ferromagnetic", "kind_of_order_is_decided_in_this_method": false}, "notes_on_the_results": {"notes": ["Where the gap without exact exchange is narrow or closed, as it is here, HSE06's electronic permittivity can be far off.", "The remaining notes are on the crystal's structure and ground state.", "The magnetic order is undecided, since the lowest states are too close to rank with confidence.", "The gap depends on the order: in r²SCAN and on the same k-points, another state, with opposed spins and no net moment, has a gap that is 0.10 eV wider."]}, "run_times": {"this_property": ["HSE06 single point (22 atoms, 3×3×3 k-mesh, spin-polarised): 92 s on 16 vCPUs (AMD EPYC).", "HSE06 DFPT permittivity and Born charges with their ground state (22 atoms, 3×3×3 k-mesh, spin-polarised): 7.4 min on 32 vCPUs (AMD EPYC).", "Together these used 4.3 vCPU-hours."]}}